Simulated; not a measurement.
{"subject": "A step of wet etching: the Si–N bond of Si(NHSiH₃)(OSiH₃)(OH)–NHSiH₃, attacked in water by water, with 3 further water molecules", "context": "The cluster is a free molecule that stands for one site of silicon oxynitride, with no lattice to hold it. The etchant is met in rinses and every aqueous bath. Clusters and etchants are crossed systematically, so this needn't be a workable etch, and one step's rate isn't a film's etch rate.", "cluster_smiles": "O[Si:1](N[SiH3])(O[SiH3])[NH:2][SiH3]", "etchant_smiles": "[OH2:3]", "numbered_atoms": "1 is the centre, 2 leaves it, and 3 or an atom like it attacks. Protons on N, O, S and halogens are free to move, so the names are of the starting forms.", "total_charge": 0, "method": {"search": "A learned potential (OrbMol-v2), with a correction for the solvent that we fitted to DFT, searched at random for the complexes, intermediates and saddles, with protons passing directly or by way of the other molecules. It kept only paths on which the named etchant breaks the named bond, though a water may bind the centre too, and which leave the cluster's other bonds whole. So an attack by another of the molecules, on another bond or on a capping group may be faster. Most of that search ran on a quicker network that we taught to copy the potential, which then refined the lowest. All structures are closed shells, so no path by way of radicals, or of the solid's own electrons and holes, was searched.", "structures_and_vibrations": "B3LYP-D4 in PySCF, in a C-PCM continuum of water with SMD's radii (but at least 2 Å for metals), then converged the lowest candidates, followed each saddle downhill to both its ends by relaxations in short steps, and gave the vibrations, by differences of its forces. Its basis is def2-SVP on H to F, and def2-TZVP on heavier atoms without the main groups' f functions, with diffuse functions on N, chalcogens and halogens. Every structure, vibration and energy here is from DFT or beyond. ", "energies": "Final energies are single points by PySCF, in the def2-TZVPD basis with density fitting, in SMD's continuum of water at 25 °C, with SMD18's radii for Br and I and at least 2 Å for each metal. Elements past Kr have def2's scalar-relativistic core potentials, and there is no other relativity, no spin–orbit coupling and no counterpoise correction. The second continuum is C-PCM, with 1.2 times the van der Waals radii (1.32 Å for H, and at least 2.4 Å for metals) and no surface tensions. The values in a vacuum are on the same structures. There most ions with two or more negative charges don't bind their last electrons, which only the basis holds in. CCSD(T) is a composite estimate of its basis limit in a vacuum, with ωB97M-V's solvation energy added: Hartree–Fock in quadruple zeta, MP2's correlation extrapolated from triple and quadruple zeta (both by PySCF), and Psi4's DLPNO-CCSD(T) less its local MP2 in triple zeta, with its normal cut-offs, but for a tight one on pairs and looser ones on triples. The bases are jun-cc-pV(n+d)Z for H, B to F and Al to Cl, cc-pwCVnZ for the d block, and aug-cc-pwCVnZ less its highest diffuse shell for the heavier p block, with core potentials from Cu on. The d block's outer cores and the heavier p block's d shells are correlated, and other cores are frozen. On 14 small reactions of ours, the local approximation was 0.014 eV (0.6% of their mean size) from canonical CCSD(T) on average, and at most 0.04 eV (3%), and bound every complex a little too weakly.", "charges_and_bond_orders": "Charges, Wiberg's bond orders (both in intrinsic atomic orbitals) and frontier levels are ωB97M-V's in SMD. Atoms are numbered by their lines in that point's own structure, and angles are in degrees.", "free_energies": "A free energy adds to each method's energy the zero-point and thermal terms of a rigid rotor and harmonic oscillator, with Grimme's free-rotor entropy for soft modes, at 1 mol/L. Each state is the lowest arrangement that was found for it, with no symmetry number or entropy of conformers, so values are for one bond. Changes of conformer and of hydrogen bonds, the moves of protons away from an intermediate's centre or within the reactants' and products' complexes, and a metal's uptake of water are all taken to be fast.", "barriers_and_rates": "The barrier is the largest rise in free energy along the path, from the separate reactants, their complex, or any intermediate that is reached before that rise's top. B3LYP-D4, with estimated thermal terms, judges which minima off the path are so reached. But where such a minimum seemed deep enough to raise the barrier, and its way in lay within about 30 kJ/mol of that top, ωB97M-V at 25 °C settles it for all methods. Every method's barrier is along the path that is lowest by ωB97M-V, which needn't be its own lowest. Rates are Eyring's, with no tunnelling or recrossing. The continuum is that of pure water at 25 °C at every temperature, which is a rough stand-in for a hot or concentrated bath, and its own entropy is counted in the energy. Bringing molecules together costs a gas's entropy here, so a barrier from the separate reactants probably grows too fast with temperature, by roughly 15 kJ/mol in 100 K, and these rates give no reliable activation energy."}, "known_errors": "These calculations missed their check against measurements, in every method. On 31 measured rates of molecules in water, ωB97M-V's barriers are 13 kJ/mol (17%) off on average, which is over a hundredfold in rate. It orders 49 of 53 clearly different pairs of molecules' rates rightly, but its differences are about as far off as the measured ones are large. Against 19 etch rates of Si, Ge and their compounds, each taken as one site's barrier, it's 27 kJ/mol (30%) off, and orders only 16 of 21 clear pairs rightly, so it doesn't predict selectivities. Its 22 activation energies are 30 kJ/mol (51%) too low on average. No molecule tested an oxidation, fluoride's attack on Si, or any bond of Si or Ge but Si–O, and nothing tested HfO₂, ZrO₂, a low-k film or any III–V compound but AlN. For Si–N bonds, ωB97M-V's barriers are 38 kJ/mol (40%) too low on average against six etch rates of silicon nitride, and they wrongly make it faster than silica in dilute HF. In our own tests, three new searches in place of the one, with an earlier and less thorough way of following them up, moved 102 barriers by 4 kJ/mol (6%) on average, 13 of them by over 10, and by at most 26. Converging and vibrating the structures again in a triple-zeta basis on every atom moved 21 smaller cases' barriers by 1.2 kJ/mol (1.4%) on average, and by at most 4. The forces leave out the grid's response. Adding it, on a finer grid, moved 34 structures' free energies by 0.3 kJ/mol on average (0.4% of a typical barrier), and by at most 3.", "separate_reactants": {"about": "The zero of every level is the cluster alone at 1 mol/L, and the etchant together with its waters at 13.8 mol/L, which is pure water's 55.3 shared among such clusters, each in the continuum.", "cluster": {"centre": "Si2", "centre's_charge": 1.85, "centre's_neighbours": [{"atoms": "Si2–N5", "group": "NH(Si), which leaves", "length_ang": 1.708, "bond_order": 0.77, "charge": -1.2, "hydrogen_bonds_accepted": 0}, {"atoms": "Si2–O1", "group": "OH", "length_ang": 1.646, "bond_order": 0.75, "charge": -0.9, "hydrogen_bonds_accepted": 0, "angle_from_the_leaving_atom": 115}, {"atoms": "Si2–N3", "group": "NH(Si)", "length_ang": 1.704, "bond_order": 0.78, "charge": -1.2, "hydrogen_bonds_accepted": 0, "angle_from_the_leaving_atom": 110}, {"atoms": "Si2–O7", "group": "O(Si)", "length_ang": 1.642, "bond_order": 0.69, "charge": -1.02, "hydrogen_bonds_accepted": 0, "angle_from_the_leaving_atom": 104}], "highest_filled_eV": -9.837, "lowest_empty_eV": 0.784}, "etchant_with_its_waters": {"molecules": "4 H₂O", "highest_filled_eV": -11.552}}, "mechanism": "associative: the centre takes a new group, and the bond breaks afterwards", "lowest_path_found": [{"point": "the reactants' complex", "molecules": "Si₄H₁₂N₂O₂ + 4 H₂O", "free_energy_at_25_C_kJ_per_mol": {"ωB97M-V": 17.3, "PBE0-D3(BJ)": 12.9, "r²SCAN-D4": 12.9, "LC-ωPBE-D3(BJ)": 16.3, "ωB97M-V in C-PCM": 19.3}, "energy_without_thermal_terms_by_ωB97M-V_kJ_per_mol": -34.4, "centre": "Si2", "centre's_charge": 1.83, "centre's_neighbours": [{"atoms": "Si2–N7", "group": "NH(Si), which leaves", "length_ang": 1.706, "bond_order": 0.79, "charge": -1.2, "hydrogen_bonds_accepted": 0}, {"atoms": "Si2–O1", "group": "OH", "length_ang": 1.64, "bond_order": 0.76, "charge": -0.9, "hydrogen_bonds_accepted": 1, "angle_from_the_leaving_atom": 107}, {"atoms": "Si2–N3", "group": "NH(Si)", "length_ang": 1.704, "bond_order": 0.79, "charge": -1.19, "hydrogen_bonds_accepted": 0, "angle_from_the_leaving_atom": 112}, {"atoms": "Si2–O5", "group": "O(Si)", "length_ang": 1.658, "bond_order": 0.66, "charge": -1.01, "hydrogen_bonds_accepted": 1, "angle_from_the_leaving_atom": 111}]}, {"point": "saddle 1", "what": "Between the two ends of its descents, Si2–O11 forms, H26 moves from O9 to O10 and H31 moves from O11 to O9.", "unstable_mode_per_cm": "694i", "that_mode_mostly_changes": ["O10–H26", "O9–H26"], "free_energy_at_25_C_kJ_per_mol": {"ωB97M-V": 85.7, "PBE0-D3(BJ)": 77.5, "r²SCAN-D4": 67.6, "LC-ωPBE-D3(BJ)": 82.4, "ωB97M-V in C-PCM": 93.7}, "energy_without_thermal_terms_by_ωB97M-V_kJ_per_mol": 17.8, "note": "By ωB97M-V, with the thermal terms, it lies under a neighbouring minimum, and so is no barrier from that side.", "centre": "Si2", "centre's_charge": 1.77, "centre's_neighbours": [{"atoms": "Si2–N7", "group": "NH(Si), which leaves", "length_ang": 1.773, "bond_order": 0.68, "charge": -1.16, "hydrogen_bonds_accepted": 1}, {"atoms": "Si2–O1", "group": "OH", "length_ang": 1.715, "bond_order": 0.65, "charge": -0.87, "hydrogen_bonds_accepted": 1, "angle_from_the_leaving_atom": 118}, {"atoms": "Si2–N3", "group": "NH(Si)", "length_ang": 1.741, "bond_order": 0.75, "charge": -1.17, "hydrogen_bonds_accepted": 0, "angle_from_the_leaving_atom": 123}, {"atoms": "Si2–O5", "group": "O(Si)", "length_ang": 1.768, "bond_order": 0.5, "charge": -1.02, "hydrogen_bonds_accepted": 0, "angle_from_the_leaving_atom": 89}, {"atoms": "Si2–O11", "group": "OH", "length_ang": 1.831, "bond_order": 0.51, "charge": -0.86, "hydrogen_bonds_accepted": 1, "angle_from_the_leaving_atom": 88}], "other_changing_bonds": [{"atoms": "O9–H26", "length_ang": 1.195, "bond_order": 0.44}, {"atoms": "O9–H31", "length_ang": 1.051, "bond_order": 0.61}, {"atoms": "O10–H26", "length_ang": 1.231, "bond_order": 0.4}, {"atoms": "O11–H31", "length_ang": 1.477, "bond_order": 0.23}]}, {"point": "intermediate 1", "what": "an adduct", "molecules": "Si₄H₁₃N₂O₃⁻ + H₃O⁺ + 2 H₂O", "free_energy_at_25_C_kJ_per_mol": {"ωB97M-V": 86.7, "PBE0-D3(BJ)": 79.6, "r²SCAN-D4": 71.7, "LC-ωPBE-D3(BJ)": 84.6, "ωB97M-V in C-PCM": 94.4}, "energy_without_thermal_terms_by_ωB97M-V_kJ_per_mol": 12.6, "centre": "Si2", "centre's_charge": 1.77, "centre's_neighbours": [{"atoms": "Si2–N7", "group": "NH(Si), which leaves", "length_ang": 1.792, "bond_order": 0.64, "charge": -1.13, "hydrogen_bonds_accepted": 1}, {"atoms": "Si2–O1", "group": "OH", "length_ang": 1.716, "bond_order": 0.64, "charge": -0.87, "hydrogen_bonds_accepted": 1, "angle_from_the_leaving_atom": 117}, {"atoms": "Si2–N3", "group": "NH(Si)", "length_ang": 1.741, "bond_order": 0.76, "charge": -1.17, "hydrogen_bonds_accepted": 0, "angle_from_the_leaving_atom": 122}, {"atoms": "Si2–O5", "group": "O(Si)", "length_ang": 1.774, "bond_order": 0.5, "charge": -1.02, "hydrogen_bonds_accepted": 0, "angle_from_the_leaving_atom": 89}, {"atoms": "Si2–O11", "group": "OH", "length_ang": 1.8, "bond_order": 0.54, "charge": -0.9, "hydrogen_bonds_accepted": 1, "angle_from_the_leaving_atom": 88}]}, {"point": "saddle 2", "what": "Between the two ends of its descents, H28 moves from O10 to N7.", "unstable_mode_per_cm": "425i", "that_mode_mostly_changes": ["N7–H28", "O10–H28"], "free_energy_at_25_C_kJ_per_mol": {"ωB97M-V": 83.0, "PBE0-D3(BJ)": 75.2, "r²SCAN-D4": 67.0, "LC-ωPBE-D3(BJ)": 80.0, "ωB97M-V in C-PCM": 89.4}, "energy_without_thermal_terms_by_ωB97M-V_kJ_per_mol": 13.0, "note": "By ωB97M-V, with the thermal terms, it lies under a neighbouring minimum, and so is no barrier from that side.", "centre": "Si2", "centre's_charge": 1.78, "centre's_neighbours": [{"atoms": "Si2–N7", "group": "NH(Si), which leaves", "length_ang": 1.808, "bond_order": 0.61, "charge": -1.1, "hydrogen_bonds_accepted": 1}, {"atoms": "Si2–O1", "group": "OH", "length_ang": 1.713, "bond_order": 0.65, "charge": -0.87, "hydrogen_bonds_accepted": 1, "angle_from_the_leaving_atom": 116}, {"atoms": "Si2–N3", "group": "NH(Si)", "length_ang": 1.738, "bond_order": 0.77, "charge": -1.17, "hydrogen_bonds_accepted": 0, "angle_from_the_leaving_atom": 122}, {"atoms": "Si2–O5", "group": "O(Si)", "length_ang": 1.771, "bond_order": 0.5, "charge": -1.02, "hydrogen_bonds_accepted": 0, "angle_from_the_leaving_atom": 88}, {"atoms": "Si2–O11", "group": "OH", "length_ang": 1.795, "bond_order": 0.55, "charge": -0.9, "hydrogen_bonds_accepted": 1, "angle_from_the_leaving_atom": 88}], "other_changing_bonds": [{"atoms": "N7–H28", "length_ang": 1.431, "bond_order": 0.31}, {"atoms": "O10–H28", "length_ang": 1.126, "bond_order": 0.52}]}, {"point": "intermediate 2", "what": "an adduct", "molecules": "Si₄H₁₄N₂O₃ + 3 H₂O", "free_energy_at_25_C_kJ_per_mol": {"ωB97M-V": 24.7, "PBE0-D3(BJ)": 29.1, "r²SCAN-D4": 21.6, "LC-ωPBE-D3(BJ)": 27.5, "ωB97M-V in C-PCM": 28.6}, "energy_without_thermal_terms_by_ωB97M-V_kJ_per_mol": -42.4, "centre": "Si2", "centre's_charge": 1.8, "centre's_neighbours": [{"atoms": "Si2–N7", "group": "NH₂(Si), which leaves", "length_ang": 2.108, "bond_order": 0.35, "charge": -0.93, "hydrogen_bonds_accepted": 0}, {"atoms": "Si2–O1", "group": "OH", "length_ang": 1.657, "bond_order": 0.74, "charge": -0.92, "hydrogen_bonds_accepted": 0, "angle_from_the_leaving_atom": 90}, {"atoms": "Si2–N3", "group": "NH(Si)", "length_ang": 1.73, "bond_order": 0.76, "charge": -1.18, "hydrogen_bonds_accepted": 0, "angle_from_the_leaving_atom": 88}, {"atoms": "Si2–O5", "group": "O(Si)", "length_ang": 1.725, "bond_order": 0.57, "charge": -1.03, "hydrogen_bonds_accepted": 0, "angle_from_the_leaving_atom": 175}, {"atoms": "Si2–O12", "group": "OH", "length_ang": 1.696, "bond_order": 0.65, "charge": -0.87, "hydrogen_bonds_accepted": 1, "angle_from_the_leaving_atom": 82}]}, {"point": "saddle 3", "what": "Between the two ends of its descents, Si2–N7 breaks.", "unstable_mode_per_cm": "108i", "that_mode_mostly_changes": ["Si2–N7"], "free_energy_at_25_C_kJ_per_mol": {"ωB97M-V": 23.4, "PBE0-D3(BJ)": 28.8, "r²SCAN-D4": 20.4, "LC-ωPBE-D3(BJ)": 28.9, "ωB97M-V in C-PCM": 26.5}, "energy_without_thermal_terms_by_ωB97M-V_kJ_per_mol": -37.0, "note": "By ωB97M-V, with the thermal terms, it lies under a neighbouring minimum, and so is no barrier from that side.", "centre": "Si2", "centre's_charge": 1.84, "centre's_neighbours": [{"atoms": "Si2–N7", "group": "NH₂(Si), which leaves", "length_ang": 2.499, "bond_order": 0.18, "charge": -0.97, "hydrogen_bonds_accepted": 0}, {"atoms": "Si2–O1", "group": "OH", "length_ang": 1.636, "bond_order": 0.78, "charge": -0.92, "hydrogen_bonds_accepted": 0, "angle_from_the_leaving_atom": 84}, {"atoms": "Si2–N3", "group": "NH(Si)", "length_ang": 1.715, "bond_order": 0.78, "charge": -1.18, "hydrogen_bonds_accepted": 0, "angle_from_the_leaving_atom": 83}, {"atoms": "Si2–O5", "group": "O(Si)", "length_ang": 1.681, "bond_order": 0.63, "charge": -1.02, "hydrogen_bonds_accepted": 0, "angle_from_the_leaving_atom": 175}, {"atoms": "Si2–O12", "group": "OH", "length_ang": 1.675, "bond_order": 0.67, "charge": -0.87, "hydrogen_bonds_accepted": 1, "angle_from_the_leaving_atom": 77}]}, {"point": "the products' complex", "molecules": "Si₃H₉NO₃ + SiH₅N + 3 H₂O", "free_energy_at_25_C_kJ_per_mol": {"ωB97M-V": -11.4, "PBE0-D3(BJ)": -15.6, "r²SCAN-D4": -20.8, "LC-ωPBE-D3(BJ)": -9.8, "ωB97M-V in C-PCM": -9.5}, "energy_without_thermal_terms_by_ωB97M-V_kJ_per_mol": -65.6, "centre": "Si2", "centre's_charge": 1.88, "centre's_neighbours": [{"atoms": "Si2–N7", "group": "NH₂(Si), which leaves", "length_ang": 3.757, "bond_order": 0, "charge": -0.99, "hydrogen_bonds_accepted": 1}, {"atoms": "Si2–O1", "group": "OH", "length_ang": 1.635, "bond_order": 0.75, "charge": -0.91, "hydrogen_bonds_accepted": 1}, {"atoms": "Si2–N3", "group": "NH(Si)", "length_ang": 1.706, "bond_order": 0.78, "charge": -1.2, "hydrogen_bonds_accepted": 0}, {"atoms": "Si2–O5", "group": "O(Si)", "length_ang": 1.66, "bond_order": 0.67, "charge": -1.01, "hydrogen_bonds_accepted": 1}, {"atoms": "Si2–O9", "group": "OH", "length_ang": 1.625, "bond_order": 0.8, "charge": -0.93, "hydrogen_bonds_accepted": 0}]}], "barrier": {"at_25_C_kJ_per_mol": {"ωB97M-V": 86.7, "PBE0-D3(BJ)": 79.6, "r²SCAN-D4": 71.7, "LC-ωPBE-D3(BJ)": 84.6, "ωB97M-V in C-PCM": 94.4}, "range_over_the_methods_kJ_per_mol": 22.7, "that_range_as_percent_of_ωB97M-V's_barrier": 26, "by_ωB97M-V_it_runs": "from the separate reactants to intermediate 1", "its_parts_by_ωB97M-V_kJ_per_mol": {"energy_in_a_vacuum": 19.0, "the_continuum": -6.4, "zero_point_energy": 16.9, "thermal_enthalpy": -8.5, "minus_T_times_entropy": 65.7}, "the_same_rise_by_the_structures'_B3LYP-D4_kJ_per_mol": 92.5}, "rates": [{"celsius": 25, "barrier_by_ωB97M-V_kJ_per_mol": 86.7, "log10_of_the_rate_per_second_in_pure_water": {"ωB97M-V": -2.4, "PBE0-D3(BJ)": -1.2, "r²SCAN-D4": 0.2, "LC-ωPBE-D3(BJ)": -2.0, "ωB97M-V in C-PCM": -3.7}}, {"celsius": 80, "barrier_by_ωB97M-V_kJ_per_mol": 98.4, "log10_of_the_rate_per_second_in_pure_water": {"ωB97M-V": -1.7, "PBE0-D3(BJ)": -0.6, "r²SCAN-D4": 0.5, "LC-ωPBE-D3(BJ)": -1.4, "ωB97M-V in C-PCM": -2.8}}, {"celsius": 160, "barrier_by_ωB97M-V_kJ_per_mol": 115.7, "log10_of_the_rate_per_second_in_pure_water": {"ωB97M-V": -1.0, "PBE0-D3(BJ)": -0.1, "r²SCAN-D4": 0.9, "LC-ωPBE-D3(BJ)": -0.7, "ωB97M-V in C-PCM": -2.0}}], "another_path": {"mechanism": "associative: the centre takes a new group, and the bond breaks afterwards", "points": ["the reactants' complex", {"point": "saddle 4", "what": "Between the two ends of its descents, Si2–O11 forms.", "unstable_mode_per_cm": "64i", "that_mode_mostly_changes": ["Si2–O11"], "free_energy_at_25_C_kJ_per_mol": {"ωB97M-V": 44.9, "PBE0-D3(BJ)": 49.4, "r²SCAN-D4": 44.3, "LC-ωPBE-D3(BJ)": 47.7, "ωB97M-V in C-PCM": 49.4}, "energy_without_thermal_terms_by_ωB97M-V_kJ_per_mol": -10.1, "centre": "Si2", "centre's_charge": 1.79, "centre's_neighbours": [{"atoms": "Si2–N7", "group": "NH(Si), which leaves", "length_ang": 1.74, "bond_order": 0.72, "charge": -1.17, "hydrogen_bonds_accepted": 1}, {"atoms": "Si2–O1", "group": "OH", "length_ang": 1.664, "bond_order": 0.72, "charge": -0.9, "hydrogen_bonds_accepted": 0, "angle_from_the_leaving_atom": 116}, {"atoms": "Si2–N3", "group": "NH(Si)", "length_ang": 1.718, "bond_order": 0.77, "charge": -1.18, "hydrogen_bonds_accepted": 0, "angle_from_the_leaving_atom": 120}, {"atoms": "Si2–O5", "group": "O(Si)", "length_ang": 1.689, "bond_order": 0.6, "charge": -1.02, "hydrogen_bonds_accepted": 0, "angle_from_the_leaving_atom": 97}, {"atoms": "Si2–O11", "group": "OH₂", "length_ang": 2.273, "bond_order": 0.23, "charge": -0.76, "hydrogen_bonds_accepted": 0, "angle_from_the_leaving_atom": 82}]}, {"point": "intermediate 3", "what": "an adduct", "molecules": "Si₄H₁₄N₂O₃ + 3 H₂O", "free_energy_at_25_C_kJ_per_mol": {"ωB97M-V": 43.2, "PBE0-D3(BJ)": 46.9, "r²SCAN-D4": 41.4, "LC-ωPBE-D3(BJ)": 44.9, "ωB97M-V in C-PCM": 48.4}, "energy_without_thermal_terms_by_ωB97M-V_kJ_per_mol": -12.6, "centre": "Si2", "centre's_charge": 1.78, "centre's_neighbours": [{"atoms": "Si2–N7", "group": "NH(Si), which leaves", "length_ang": 1.748, "bond_order": 0.71, "charge": -1.17, "hydrogen_bonds_accepted": 1}, {"atoms": "Si2–O1", "group": "OH", "length_ang": 1.674, "bond_order": 0.71, "charge": -0.9, "hydrogen_bonds_accepted": 0, "angle_from_the_leaving_atom": 117}, {"atoms": "Si2–N3", "group": "NH(Si)", "length_ang": 1.725, "bond_order": 0.77, "charge": -1.18, "hydrogen_bonds_accepted": 0, "angle_from_the_leaving_atom": 122}, {"atoms": "Si2–O5", "group": "O(Si)", "length_ang": 1.712, "bond_order": 0.57, "charge": -1.02, "hydrogen_bonds_accepted": 0, "angle_from_the_leaving_atom": 94}, {"atoms": "Si2–O11", "group": "OH₂", "length_ang": 2.091, "bond_order": 0.31, "charge": -0.73, "hydrogen_bonds_accepted": 0, "angle_from_the_leaving_atom": 85}]}, {"point": "saddle 5", "what": "Between the two ends of its descents, H27 moves from O1 to O12.", "unstable_mode_per_cm": "541i", "that_mode_mostly_changes": ["O12–H27", "O1–H27"], "free_energy_at_25_C_kJ_per_mol": {"ωB97M-V": 85.9, "PBE0-D3(BJ)": 81.1, "r²SCAN-D4": 73.0, "LC-ωPBE-D3(BJ)": 82.7, "ωB97M-V in C-PCM": 91.9}, "energy_without_thermal_terms_by_ωB97M-V_kJ_per_mol": 25.9, "note": "By ωB97M-V, with the thermal terms, it lies under a neighbouring minimum, and so is no barrier from that side.", "centre": "Si2", "centre's_charge": 1.78, "centre's_neighbours": [{"atoms": "Si2–N7", "group": "NH(Si), which leaves", "length_ang": 1.738, "bond_order": 0.74, "charge": -1.18, "hydrogen_bonds_accepted": 0}, {"atoms": "Si2–O1", "group": "OH₂", "length_ang": 1.781, "bond_order": 0.52, "charge": -0.76, "hydrogen_bonds_accepted": 0, "angle_from_the_leaving_atom": 116}, {"atoms": "Si2–N3", "group": "NH(Si)", "length_ang": 1.742, "bond_order": 0.76, "charge": -1.17, "hydrogen_bonds_accepted": 0, "angle_from_the_leaving_atom": 125}, {"atoms": "Si2–O5", "group": "O(Si)", "length_ang": 1.769, "bond_order": 0.51, "charge": -1.02, "hydrogen_bonds_accepted": 0, "angle_from_the_leaving_atom": 89}, {"atoms": "Si2–O11", "group": "OH", "length_ang": 1.785, "bond_order": 0.55, "charge": -0.9, "hydrogen_bonds_accepted": 1, "angle_from_the_leaving_atom": 94}], "other_changing_bonds": [{"atoms": "O1–H27", "length_ang": 1.206, "bond_order": 0.42}, {"atoms": "O12–H27", "length_ang": 1.211, "bond_order": 0.42}]}, "intermediate 1", "saddle 2", "intermediate 2", "saddle 3", "the products' complex"], "barrier_at_25_C_kJ_per_mol": {"ωB97M-V": 86.7, "PBE0-D3(BJ)": 81.1, "r²SCAN-D4": 73.0, "LC-ωPBE-D3(BJ)": 84.6, "ωB97M-V in C-PCM": 94.4}}, "net_reaction": {"about": "That bond's reaction with the neutral reagent, between separate molecules in the continuum with no explicit water, each at 1 mol/L but for water, which is pure. Against eight measured equilibria, ωB97M-V's net reactions are 28 kJ/mol (109%) too favourable for the four in which HF replaces a borate's OH, and 6 (47%) off on average for the rest.", "smiles": "O + O[Si](N[SiH3])(N[SiH3])O[SiH3] >> N[SiH3] + O[Si](O)(N[SiH3])O[SiH3]", "free_energy_at_25_C_kJ_per_mol": {"ωB97M-V": -36.0, "PBE0-D3(BJ)": -32.2, "r²SCAN-D4": -39.4, "LC-ωPBE-D3(BJ)": -29.6, "CCSD(T)": -36.0, "ωB97M-V in C-PCM": -40.9}, "energy_without_thermal_terms_by_ωB97M-V_kJ_per_mol": -17.5}, "other_saddles_or_held_points": {"about": "These are the structures' own B3LYP-D4 energies, with no thermal terms, above the reactants' complex. None is on the paths above.", "list": [{"between": ["the reactants' complex", "intermediate 2"], "is_a_saddle": true, "energy_kJ_per_mol": 80.0, "changing_bonds_ang": ["Si–O 1.85", "N–H 1.66", "O–H 1.03", "O–H 1.25", "O–H 1.18", "O–H 1.03", "O–H 1.55"]}, {"between": ["the reactants' complex", "an adduct"], "is_a_saddle": true, "energy_kJ_per_mol": 80.8, "changing_bonds_ang": ["Si–O 1.84", "N–H 1.66", "O–H 1.03", "O–H 1.17", "O–H 1.55", "O–H 1.25", "O–H 1.03"]}]}, "starts_in_the_search": 9893, "series": ["Si(OH)–NHSiH₃, with NHSiH₃ or OSiH₃ on the centre, in which what changes is the number of OSiH₃ groups on the centre", "Si(NHSiH₃)(OSiH₃)(OH)–NHSiH₃ with each etchant"], "structures_ang": {"the separate cluster": ["O -0.468 2.653 0.608", "Si -0.145 1.068 0.306", "N -0.271 0.276 1.810", "Si 0.622 -1.123 2.308", "N 1.383 0.756 -0.390", "Si 1.707 -0.051 -1.890", "O -1.207 0.523 -0.821", "Si -2.342 -0.632 -1.118", "H -0.572 3.248 -0.150", "H -0.959 0.631 2.475", "H 2.027 -0.804 2.679", "H -0.058 -1.699 3.493", "H 0.669 -2.133 1.222", "H 2.202 1.099 0.114", "H 1.002 -1.356 -1.957", "H 1.283 0.743 -3.073", "H 3.171 -0.278 -1.972", "H -2.071 -1.840 -0.302", "H -2.285 -0.975 -2.557", "H -3.688 -0.106 -0.785"], "the reactants' complex": ["O 0.377 -1.257 1.301", "Si -0.260 0.223 0.995", "N 0.652 1.539 1.577", "Si 1.310 2.847 0.647", "O -0.265 0.472 -0.644", "Si -1.439 0.603 -1.806", "N -1.844 0.209 1.628", "Si -2.758 1.575 2.177", "O 2.199 -0.510 -1.868", "O 0.705 -2.635 -2.764", "O 2.906 -1.582 0.529", "O -0.628 -3.222 -0.434", "H 1.344 -1.391 1.077", "H 0.851 1.564 2.578", "H 1.910 3.812 1.600", "H 2.360 2.397 -0.302", "H 0.258 3.533 -0.145", "H -2.313 1.764 -1.517", "H -2.256 -0.632 -1.851", "H -0.747 0.799 -3.099", "H -2.293 -0.703 1.731", "H -2.458 1.948 3.586", "H -2.454 2.750 1.325", "H -4.201 1.247 2.083", "H 2.782 -1.177 -0.369", "H 1.727 -1.289 -2.253", "H -0.315 -2.563 0.225", "H 0.215 -2.887 -1.941", "H 3.528 -0.999 0.991", "H -1.574 -3.039 -0.538", "H 1.473 0.030 -1.504", "H 1.206 -3.426 -3.013"], "saddle 1": ["O -0.255 -0.261 -1.574", "Si 0.484 0.604 -0.292", "N 2.052 1.325 -0.522", "Si 3.564 0.579 -0.172", "O 1.243 -0.893 0.261", "Si 1.350 -2.454 -0.175", "N -0.396 0.704 1.244", "Si 0.071 -0.232 2.632", "O -2.890 2.079 -0.866", "O -3.022 0.112 0.532", "O -0.369 2.138 -0.816", "O -2.446 -1.849 -1.167", "H -0.736 0.317 -2.184", "H 2.094 2.305 -0.794", "H 3.768 0.216 1.255", "H 4.620 1.575 -0.517", "H 3.845 -0.638 -0.979", "H 2.305 -3.134 0.741", "H 0.042 -3.157 -0.072", "H 1.846 -2.631 -1.566", "H -0.725 1.642 1.475", "H 1.502 -0.141 3.015", "H -0.300 -1.662 2.501", "H -0.714 0.316 3.776", "H -3.201 1.908 -1.771", "H -3.054 1.095 -0.208", "H -2.221 -2.692 -0.744", "H -2.091 0.214 0.901", "H -0.001 2.549 -1.611", "H -1.579 -1.400 -1.329", "H -1.842 2.156 -0.909", "H -2.947 -0.691 -0.063"], "intermediate 1": ["O 0.105 -0.238 -1.634", "Si 0.541 0.615 -0.210", "N 2.132 1.297 -0.024", "Si 3.507 0.504 0.643", "O 1.121 -0.909 0.490", "Si 1.323 -2.469 0.088", "N -0.691 0.692 1.089", "Si -0.497 -0.240 2.556", "O -2.715 2.207 -1.504", "O -2.976 0.099 -0.083", "O -0.140 2.144 -0.871", "O -2.139 -1.784 -1.628", "H -0.228 0.354 -2.324", "H 2.258 2.279 -0.260", "H 3.372 0.108 2.069", "H 4.634 1.479 0.573", "H 3.940 -0.704 -0.108", "H 2.102 -2.645 -1.167", "H 2.063 -3.148 1.185", "H 0.024 -3.176 -0.088", "H -0.995 1.651 1.274", "H 0.831 -0.125 3.205", "H -0.835 -1.667 2.353", "H -1.496 0.312 3.516", "H -1.723 2.240 -1.336", "H -3.018 0.916 -0.710", "H -1.243 -1.359 -1.664", "H -2.074 0.271 0.440", "H 0.404 2.561 -1.554", "H -2.002 -2.633 -1.178", "H -2.816 2.077 -2.460", "H -2.771 -0.708 -0.679"], "saddle 2": ["O 0.073 -0.240 -1.695", "Si 0.546 0.585 -0.271", "N 2.136 1.259 -0.076", "Si 3.520 0.447 0.553", "O 1.121 -0.953 0.394", "Si 1.327 -2.502 -0.046", "N -0.680 0.643 1.056", "Si -0.431 -0.316 2.512", "O -2.736 2.202 -1.491", "O -2.941 0.089 0.006", "O -0.141 2.127 -0.880", "O -2.187 -1.785 -1.649", "H -0.274 0.362 -2.369", "H 2.262 2.246 -0.294", "H 3.400 0.015 1.969", "H 4.648 1.421 0.491", "H 3.937 -0.742 -0.236", "H 2.075 -2.644 -1.323", "H 2.098 -3.197 1.019", "H 0.029 -3.215 -0.203", "H -0.927 1.611 1.282", "H 0.917 -0.191 3.106", "H -0.776 -1.736 2.284", "H -1.403 0.220 3.505", "H -3.130 3.012 -1.132", "H -3.033 0.903 -0.594", "H -2.039 -2.650 -1.237", "H -1.946 0.277 0.497", "H 0.383 2.548 -1.576", "H -1.293 -1.363 -1.703", "H -1.756 2.263 -1.288", "H -2.780 -0.697 -0.613"], "intermediate 2": ["O 0.506 1.426 -0.262", "Si 0.202 0.139 0.736", "N -0.924 0.256 2.044", "Si -0.477 0.567 3.684", "O 1.543 0.444 1.777", "Si 2.752 1.537 1.833", "N -1.419 -0.419 -0.490", "Si -1.981 -2.116 -0.331", "O -0.642 -0.443 -3.647", "O -0.724 2.091 -2.624", "O 1.480 -1.633 -2.434", "O 0.794 -1.363 0.217", "H -0.022 1.625 -1.069", "H -1.923 0.155 1.886", "H 0.381 -0.486 4.287", "H 0.198 1.874 3.895", "H -1.748 0.600 4.460", "H 3.552 1.274 3.057", "H 3.654 1.423 0.656", "H 2.252 2.935 1.900", "H -1.147 -0.270 -1.468", "H -3.407 -2.166 -0.738", "H -1.177 -2.956 -1.237", "H -1.860 -2.543 1.076", "H 0.170 -0.887 -3.289", "H -0.618 -0.579 -4.606", "H -0.722 1.225 -3.103", "H -1.660 2.329 -2.542", "H 1.257 -1.539 -1.476", "H 2.298 -1.125 -2.550", "H 1.597 -1.621 0.694", "H -2.185 0.246 -0.336"], "saddle 3": ["O 0.603 1.431 -0.325", "Si 0.451 0.244 0.791", "N -0.743 0.359 2.016", "Si -0.414 0.701 3.681", "O 1.780 0.588 1.761", "Si 2.975 1.702 1.864", "N -1.504 -0.470 -0.592", "Si -2.023 -2.127 -0.309", "O -0.432 -0.218 -3.978", "O -0.809 2.073 -2.542", "O 1.316 -1.657 -2.458", "O 0.906 -1.272 0.241", "H -0.008 1.591 -1.085", "H -1.724 0.229 1.788", "H 0.432 -0.331 4.334", "H 0.248 2.014 3.891", "H -1.728 0.730 4.376", "H 3.727 1.447 3.117", "H 3.907 1.592 0.713", "H 2.430 3.082 1.904", "H -1.184 -0.339 -1.555", "H -1.957 -2.426 1.139", "H -3.425 -2.341 -0.757", "H -1.140 -3.033 -1.072", "H -1.232 -0.754 -4.089", "H 0.180 -0.776 -3.432", "H -0.734 1.272 -3.122", "H -1.761 2.208 -2.420", "H 1.232 -2.611 -2.610", "H 1.152 -1.538 -1.492", "H 1.716 -1.597 0.666", "H -2.237 0.228 -0.440"], "the products' complex": ["O -0.596 0.734 0.929", "Si 0.165 1.322 -0.393", "N -0.931 2.274 -1.287", "Si -2.633 2.482 -1.019", "O 0.673 0.032 -1.306", "Si 0.133 -0.684 -2.705", "N -1.868 -1.631 0.729", "Si -0.709 -2.944 0.782", "O 1.462 2.202 0.039", "O 3.138 0.852 1.652", "O 2.890 -1.303 -0.084", "O 0.897 0.370 3.237", "H -1.089 -0.152 0.843", "H -0.544 2.816 -2.061", "H -2.931 3.319 0.173", "H -3.200 3.148 -2.217", "H -3.297 1.170 -0.819", "H 0.200 0.281 -3.827", "H -1.264 -1.148 -2.533", "H 1.023 -1.834 -2.972", "H -2.517 -1.595 1.519", "H 0.046 -2.918 -0.489", "H 0.197 -2.701 1.929", "H -1.334 -4.283 0.942", "H 2.148 1.762 0.615", "H -2.427 -1.587 -0.127", "H 2.447 0.657 2.327", "H 3.180 0.035 1.102", "H 3.595 -1.395 -0.744", "H 2.142 -0.899 -0.570", "H 0.700 1.080 3.866", "H 0.302 0.537 2.468"], "saddle 4": ["O -1.192 -0.291 1.023", "Si -0.040 -0.289 -0.179", "N -0.529 -0.598 -1.797", "Si -0.377 -2.121 -2.598", "O 0.590 -1.823 0.141", "Si 0.456 -3.003 1.264", "N 1.414 0.609 0.148", "Si 2.979 -0.154 0.191", "O -0.811 3.338 1.602", "O 1.029 1.685 2.794", "O -0.852 1.785 -0.636", "O -3.448 1.510 -1.465", "H -1.742 0.498 1.110", "H -0.891 0.168 -2.360", "H -0.972 -1.957 -3.952", "H -1.106 -3.215 -1.906", "H 1.029 -2.568 -2.771", "H 0.733 -2.485 2.628", "H -0.902 -3.605 1.252", "H 1.449 -4.057 0.940", "H 1.432 1.565 -0.207", "H 3.280 -0.985 -1.003", "H 3.129 -1.004 1.397", "H 3.985 0.937 0.259", "H -0.418 4.217 1.500", "H -0.154 2.818 2.128", "H -3.681 2.038 -2.245", "H 1.179 1.214 1.937", "H -1.790 1.750 -0.945", "H -3.545 0.590 -1.756", "H -0.844 2.406 0.138", "H 0.609 1.027 3.370"], "intermediate 3": ["O -1.207 -0.300 1.039", "Si -0.082 -0.209 -0.198", "N -0.558 -0.582 -1.814", "Si -0.330 -2.115 -2.574", "O 0.579 -1.758 0.107", "Si 0.438 -2.938 1.226", "N 1.406 0.640 0.147", "Si 2.945 -0.169 0.179", "O -0.794 3.291 1.554", "O 1.026 1.671 2.806", "O -0.847 1.695 -0.602", "O -3.413 1.571 -1.436", "H -1.778 0.467 1.173", "H -0.944 0.151 -2.403", "H -0.912 -2.002 -3.940", "H -1.027 -3.229 -1.881", "H 1.094 -2.510 -2.729", "H 0.704 -2.432 2.597", "H -0.916 -3.551 1.208", "H 1.435 -3.991 0.910", "H 1.458 1.604 -0.182", "H 3.230 -0.992 -1.023", "H 3.090 -1.030 1.378", "H 3.980 0.896 0.253", "H -0.395 4.163 1.414", "H -0.145 2.791 2.110", "H -3.559 1.987 -2.301", "H 1.182 1.210 1.945", "H -1.788 1.686 -0.923", "H -3.643 0.638 -1.572", "H -0.823 2.337 0.162", "H 0.595 1.010 3.369"], "saddle 5": ["O 0.116 -0.226 -1.635", "Si 0.779 0.499 -0.149", "N 2.494 0.768 -0.004", "Si 3.592 -0.162 0.944", "O 0.969 -1.140 0.489", "Si 1.115 -2.696 0.049", "N -0.378 0.827 1.105", "Si -0.903 -0.291 2.303", "O -2.039 2.773 -1.337", "O -3.585 0.654 -0.742", "O 0.512 2.058 -0.976", "O -2.064 -1.262 -1.560", "H 0.048 0.420 -2.358", "H 2.863 1.643 -0.369", "H 3.170 -0.337 2.359", "H 4.888 0.571 0.953", "H 3.867 -1.520 0.403", "H -0.212 -3.287 -0.285", "H 1.993 -2.878 -1.138", "H 1.687 -3.472 1.179", "H -0.823 1.742 1.108", "H 0.160 -0.749 3.236", "H -1.576 -1.504 1.766", "H -1.919 0.423 3.131", "H -3.033 1.462 -0.939", "H -1.078 2.517 -1.230", "H -0.957 -0.774 -1.580", "H -3.713 0.657 0.219", "H 0.945 2.809 -0.548", "H -2.083 -2.010 -0.938", "H -2.135 3.035 -2.264", "H -2.698 -0.550 -1.192"]}, "run_times": ["search by a learned potential (OrbMol-v2) plus a model of solvation (32 atoms): 1,250 s on 32 vCPUs (AMD EPYC).", "convergence of saddles, with the descents to their ends, by B3LYP-D4 in C-PCM water, in PySCF, 7 runs (32 atoms): 629 to 1,183 s each on 16 vCPUs (AMD EPYC).", "relaxation of the lowest candidates by B3LYP-D4 in C-PCM water, in PySCF, 6 runs (32 atoms): 117 to 648 s each on 16 vCPUs (AMD EPYC, Intel Xeon).", "vibrations by B3LYP-D4 in C-PCM water, in PySCF, 10 runs (32 atoms): 658 to 1,259 s each on 32 vCPUs (AMD EPYC, Intel Xeon).", "def2-TZVPD single points in PySCF, in four functionals in SMD water, and in ωB97M-V also in C-PCM and a vacuum, 12 runs (32 atoms): 704 to 956 s each on 8 vCPUs (AMD EPYC, Intel Xeon).", "search by a learned potential (OrbMol-v2) plus a model of solvation, 3 runs (12 to 20 atoms): 164 to 287 s each on 16 vCPUs (AMD EPYC).", "relaxation of the lowest candidates by B3LYP-D4 in C-PCM water, in PySCF (20 atoms): 255 s on 8 vCPUs (Intel Xeon).", "vibrations by B3LYP-D4 in C-PCM water, in PySCF, 2 runs (16 to 20 atoms): 174 to 257 s each on 16 vCPUs (AMD EPYC).", "relaxation of the lowest candidates by B3LYP-D4 in C-PCM water, in PySCF, 4 runs (3 to 16 atoms): 17 to 256 s each on 4 vCPUs (AMD EPYC).", "vibrations by B3LYP-D4 in C-PCM water, in PySCF, 3 runs (3 to 12 atoms): 7 to 235 s each on 4 vCPUs (AMD EPYC, Intel Xeon).", "search by a learned potential (OrbMol-v2) plus a model of solvation, 2 runs (3 to 7 atoms): 10 to 22 s each on 4 vCPUs (AMD EPYC).", "def2-TZVPD single points in PySCF, in four functionals in SMD water, and in ωB97M-V also in C-PCM and a vacuum, 5 runs (3 to 20 atoms): 18 to 310 s each on 4 vCPUs (AMD EPYC)."]}